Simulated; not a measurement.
{"formula": "NpAm4O10", "space_group": "I4/mmm", "property": "relaxed structure and formation energy", "method": {"name": "r²SCAN", "program": "dft", "known_error": "On compounds of Pa to Cm in our tests, with or without rVV10, it missed over 50 measured formation enthalpies by 0.07 to 0.08 eV per atom and 147 volumes by 2.2% on average."}, "notes": ["DFT took every step of the relaxation. No distortion of lower symmetry was looked for, except any that an order of spins or orbitals brings, so the crystal may be unstable against one.", "The values with spin–orbit coupling rest on a further run, with no atom moved and the spins started along c. All the others leave it out. With Pa to Cm we haven't tested the coupling's effect on the formation energy against measurement, and it can differ much between functionals and between programs.", "The hull is built from a list of measured and predicted phases of these elements, in the same method. Most of those were relaxed by a learned potential and then loosely by DFT, which in a few left the potential's cell as it was.", "In our tests the cohesive energies of Th to Cm missed by up to 1 eV per atom.", "The density takes Am's mass number as 243.", "The states at the Fermi level are averaged over about 0.1 eV.", "A label such as Am1 counts that element's sites, in the structure's order.", "Nearly all the compounds of Am from which the hull is built are copies of like elements' compounds, so a missing competing phase is likelier than usual.", "A partly filled 5f shell has several states in r²SCAN, and a calculation can end in one that is up to 0.1 eV per atom above the lowest, with another gap and another ranking of the magnetic orders. In our tests against measurement, r²SCAN bound trivalent americium too weakly, by about 0.8 eV for each Am atom, and tetravalent by 0.4. So it can make americium divalent where it really isn't.", "The moments on neptunium and americium are the spins alone, without the orbital moment, which opposes the spin and is usually as large or larger. The real moments on neptunium and americium, and their order, may be quite different, or they may vanish.", "r²SCAN can give a metal moments that are too large, or that the real one lacks, and can choose the wrong order."], "structure": {"cell": {"a": 3.804, "c": 26.988}, "sites": [["Np", "2a", 0, 0, 0], ["Am", "4e", 0, 0, 0.2002], ["Am", "4e", 0, 0, 0.3992], ["O", "4d", 0, 0.5, 0.25], ["O", "8g", 0, 0.5, 0.0481], ["O", "8g", 0, 0.5, 0.1501]], "relaxed_in": "r²SCAN", "before_relaxation": {"source": "a guess, made by putting other elements into another crystal's structure, with its cell estimated from like compounds, by learned potentials and a fit to DFT's volumes", "space_group": "I4/mmm", "cell": {"a": 3.811, "c": 26.972}, "sites": [["Np", "2a", 0, 0, 0], ["Am", "4e", 0, 0, 0.2], ["Am", "4e", 0, 0, 0.4], ["O", "4d", 0, 0.5, 0.25], ["O", "8g", 0, 0.5, 0.0494], ["O", "8g", 0, 0.5, 0.1498]]}}, "values": {"formation_energy_eV_per_atom": -3.227, "energy_above_hull_meV_per_atom": 13, "cohesive_energy_eV_per_atom": 6.02, "band_gap_eV": 0.0, "states_at_fermi_level_per_eV_per_atom": 0.62, "unenhanced_sommerfeld_coefficient_mJ_per_K2_per_mol_of_atoms": 1.46, "density_g_per_cm3": 11.65, "volume_Å3_per_atom": 13.02, "magnetic_order": "ferromagnetic", "kind_of_order_is_decided_in_this_method": true, "net_moment_μB_per_formula_unit": 23.0, "formation_energy_with_spin_orbit_eV_per_atom": -3.32, "band_gap_with_spin_orbit_eV": 0.0, "states_at_fermi_level_with_spin_orbit_per_eV_per_atom": 0.75, "dimensions_of_bonding": 3, "is_polar": false, "nearest_neighbours_Å": {"Np–O": 2.3, "Am–O": 2.32}, "neighbours": {"Np": "8 O at 2.30 Å [NpO₈ cube]", "Am1": "8 O at 2.33 Å [AmO₈ cube]", "Am2": "8 O (4 at 2.32 and 4 at 2.37 Å) [AmO₈ cube]", "O1": "4 Am at 2.33 Å", "O2": "2 Np at 2.30 Å and 2 Am at 2.37 Å", "O3": "4 Am (2 at 2.32 and 2 at 2.33 Å)"}, "shortest_distances_of_other_pairs_Å": {"Am–Am": 3.8, "Np–Np": 3.8, "Np–Am": 3.83}, "lowest_mixture_of_other_formulas": [{"formula": "NpAm2O6", "space_group": "Immm", "share_of_atoms": 0.6, "formation_energy_eV_per_atom": -3.326, "structure_is_by_analogy": true}, {"formula": "AmO2", "space_group": "Fm-3m", "share_of_atoms": 0.4, "formation_energy_eV_per_atom": -3.092}], "energy_above_that_mixture_meV_per_atom": 6}, "notes_on_the_results": {"notes": ["Through its 8 O, Np shares edges with 4 Np and 8 Am. Through its 8 O, Am1 shares edges with 12 Am. Through its 8 O, Am2 shares edges with 4 Np and 8 Am.", "The formation energy is relative to α-Np, distorted double hcp Am (antiferromagnetic in r²SCAN, unlike the real metal) and O₂ molecules.", "The crystal lies 13 meV per atom above another structure of this formula, one built by analogy in space group C2/m. That structure has a formation energy of −3.240 eV per atom and 13.0 Å³ per atom, and is listed with 30 atoms in its primitive cell. On its own mesh of k-points, that structure's gap is zero in r²SCAN (a full calculation may find another magnetic order, and a gap that differs by about 1 eV).", "The relaxed crystal is itself among the listed phases, one built by analogy with a form of Ce₄ThO₁₀.", "Neptunium and americium have no stable isotopes, so this crystal is radioactive.", "r²SCAN puts the filled 5f levels of neptunium and americium too high and the empty ones too low, which can close a gap, and then makes its magnetic order unreliable. Such salts are usually insulators, so the real crystal may well have a gap."]}, "run_times": {"relaxation_and_ground_state": ["r²SCAN single point, 8 runs (15 atoms, spin-polarised): from 77 s (49 k-points) to 2.8 min (144 k-points, light settings) on 4 vCPUs (Intel Xeon), summing to 15 min.", "r²SCAN single point, 17 runs (spin-polarised): from 40 s (30 atoms, 72 k-points, light settings) to 5.8 min (60 atoms, 144 k-points, light settings) on 16 vCPUs (Intel Xeon), summing to 28 min.", "r²SCAN relaxation, 2 runs (spin-polarised, 5 steps): 79 s (15 atoms, 200 k-points) and 2.6 min (30 atoms, 98 k-points) on 16 vCPUs (Intel Xeon).", "r²SCAN single point with band energies, 3 runs (15 atoms, 484 k-points, spin-polarised): from 91 s (bands at 119 k-points) to 4.3 min (bands at 11 k-points) on 16 vCPUs (Intel Xeon), summing to 7.5 min.", "r²SCAN single point with density of states (15 atoms, 144 k-points, 1,152-point k-mesh for the density of states, spin-polarised): 57 s on 16 vCPUs (Intel Xeon).", "r²SCAN+SOC single point with density of states (15 atoms, 144 k-points, 1,152-point k-mesh for the density of states): 6.3 min on 16 vCPUs (Intel Xeon).", "Together these used 14 vCPU-hours."]}}